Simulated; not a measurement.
{"reaction": "TaO(OEt)3 → TaO(OEt)2 + OEt", "what": "Loss of OEt from triethoxooxotantalum as a radical, in the gas", "ligands": {"OEt": "ethoxo"}, "about": "Each species is calculated as one uncharged molecule in vacuum, in its lowest form found, whatever its form in a real solid, liquid or vapour. Molecules are chosen to fill series, and some have never been made.", "series": ["Loss of OEt from MO(OEt)3 as a radical, in the gas", "Loss of X from Ta(O)X3 as a radical, in the gas", "Loss of OEt from Ta(OEt)3Z (Z doubly bound) as a radical, in the gas"], "method": {"program": "The DFT code, in Gaussian basis sets, with all electrons and scalar relativity (X2C).", "structures": "Shapes, conformers and spins were searched with the learned potential OrbMol-v2. The lowest few of each spin were then relaxed in PBE0-D3(BJ), which also gave the harmonic vibrations. That used x2c-TZVPPall on C and H, and the energies' basis on other atoms.", "energies": "Single points on those structures, each with a search for lower electronic states, in x2c-TZVPPall (quadruple zeta from K on) with added diffuse functions, and with no counterpoise correction. Open shells are unrestricted, and so is a singlet where that lowers it. Each species has the spin that is lowest in ωB97M-V, which is the main method. ωB97M(2) is a double hybrid. Its second-order term can fail badly for a partly filled d shell, above all in the first row.", "CCSD(T)": "On restricted Hartree–Fock orbitals, in x2c-TZVPPall, plus MP2's change on going to x2c-QZVPPall with added diffuse functions. Hf to Hg instead have cc-pwCVTZ-PP and cc-pwCVQZ-PP, with core potentials. The valence is correlated, with any shells just under it, and the rest is frozen. It isn't extrapolated to a complete basis.", "thermal_terms": "An ideal gas at 1 bar, of rigid rotors with PBE0-D3(BJ)'s unscaled harmonic vibrations. The entropy of modes under about 100 cm⁻¹ is damped by Grimme's formula. Only one conformer counts, so entropies and free energies of floppy molecules are rough. All the methods share these terms, and the spin–orbit shift.", "charges_and_bond_orders": "Intrinsic charges and spin populations come from the DFT code's own form of intrinsic atomic orbitals, and bond orders are Wiberg–Mayer indices in similar orbitals.", "spin_orbit_coupling": "Its shift is that of self-consistent two-component PBE0, in a triple-zeta basis with spin–orbit core potentials on heavy atoms. A light degenerate radical has its first-order lowering instead, and a free F, Cl or Br atom has its hydride's shift plus that lowering (an atom's from the DFT code's built-in PBE atom)."}, "check_against_measurements": "This reaction counts as unchecked, as the check had too few cases like it. On 30 measured transition metals' bond enthalpies (nearly all to F, Cl or methyl, and none of them to Zr or Hf), ωB97M-V is off by a mean of 18 kJ/mol (4.8%), and passes the marks that were set beforehand.", "check_of_the_search": "Of 139 random reactions that were searched again, with 2.5 times the effort and other random starts, 0 of 263 species and 2 of 32 saddles came out over 4 kJ/mol lower. The largest fall in a barrier was 41 kJ/mol (13%). The reaction enthalpies moved by a mean of 0.1 kJ/mol (0.04%). That leaves out 1 whose repeat hadn't ended.", "products_less_reactants": {"enthalpy_at_298_K_kJ_per_mol": {"ωB97M-V": 471.1, "PBE0-D3(BJ)": 458.0, "r²SCAN-D4": 457.8, "ωB97M(2)": 478.7, "CCSD(T)": 485.3}, "agreement": "The 5 values agree on its sign. They span 27 kJ/mol, or 6% of ωB97M-V's.", "its_parts_kJ_per_mol": {"ωB97M-V electronic energy": 486.5, "spin–orbit shift": -0.5, "PBE0-D3(BJ) zero-point energy": -17.1, "heating to 298 K": 2.1}, "PBE0-D3(BJ)_entropy_at_298_K_J_per_mol_K": 190, "ωB97M-V_Gibbs_energy_at_1_bar_kJ_per_mol": {"298 K": 414, "500 K": 374, "700 K": 333}, "D3(BJ)_dispersion's_part_of_PBE0's_value_kJ_per_mol": 12.9}, "the_broken_bond_in_PBE0-D3(BJ)": {"ligand": "OEt", "distances_Å": {"Ta–O": 1.888}, "bond_order": 0.94, "relaxed_force_constant_N_per_m": 409, "ligand's_intrinsic_charge_e": -0.36, "ligand's_Bader_charge_e": -0.6, "electronic_energy_to_part_the_unrelaxed_fragments_kJ_per_mol": 496, "their_relaxation_afterwards_kJ_per_mol": {"the rest": -17, "the ligand": -6}}, "ceilings_on_the_rate": {"method": "A rough ceiling, as no path was searched: the equilibrium constant, times the rate at which the two products would rejoin if every collision of hard spheres 5 Å across did so, and at most kT/h. A barrier to rejoining, a change of spin or the need to line up makes the real rate lower, perhaps by powers of ten. It's the forward rate alone, in the high-pressure limit, so a small molecule at a reactor's pressure can be far slower, and a surface far faster. The rates aren't checked against measurements, and an error of 10 kJ/mol changes one 8-fold at 300 °C. The methods share their entropies, whose error can be tenfold too, and isn't in the spread.", "200 °C": {"log10_of_the_rate_per_s": {"ωB97M-V": -32.1, "PBE0-D3(BJ)": -30.6, "r²SCAN-D4": -30.6, "ωB97M(2)": -32.9, "CCSD(T)": -33.7}, "spread_across_methods_in_powers_of_ten": 3.0, "in_ωB97M-V": {"set_by": "the products' parting", "ΔH_kJ_per_mol": 470, "log10_of_the_prefactor_of_exp(−ΔH/RT)_per_s": 19.8}}, "300 °C": {"log10_of_the_rate_per_s": {"ωB97M-V": -23.0, "PBE0-D3(BJ)": -21.8, "r²SCAN-D4": -21.8, "ωB97M(2)": -23.7, "CCSD(T)": -24.3}, "spread_across_methods_in_powers_of_ten": 2.5, "in_ωB97M-V": {"set_by": "the products' parting", "ΔH_kJ_per_mol": 469, "log10_of_the_prefactor_of_exp(−ΔH/RT)_per_s": 19.8}}, "400 °C": {"log10_of_the_rate_per_s": {"ωB97M-V": -16.6, "PBE0-D3(BJ)": -15.6, "r²SCAN-D4": -15.6, "ωB97M(2)": -17.2, "CCSD(T)": -17.7}, "spread_across_methods_in_powers_of_ten": 2.1, "in_ωB97M-V": {"set_by": "the products' parting", "ΔH_kJ_per_mol": 468, "log10_of_the_prefactor_of_exp(−ΔH/RT)_per_s": 19.8}}}, "species": [{"species": "TaO(OEt)3", "name": "triethoxooxotantalum", "formula": "C6H15O4Ta", "spin": "singlet", "starts_relaxed": {"by the learned potential": 48, "by DFT, until clearly higher": 3}, "in_PBE0-D3(BJ)": {"bonds_to_the_centre": [{"ligand": "O", "count": 1, "distances_Å": {"Ta–O": 1.726}, "bond_order": 1.86, "relaxed_force_constant_N_per_m": 820, "ligand's_intrinsic_charge_e": -0.7}, {"ligand": "OEt", "count": 3, "distances_Å": {"Ta–O": 1.887}, "bond_order": 0.95, "relaxed_force_constant_N_per_m": 411, "ligand's_intrinsic_charge_e": -0.35}], "angles_degrees": {"O–Ta–O": [109, 110]}, "centre's_charge_e": {"intrinsic": 1.75, "Bader": 2.85}, "dipole_moment_D": 0.89, "highest_filled_level_eV": -8.01, "orbital_gap_eV": 7.76, "zero_point_energy_kJ_per_mol": 562.1, "entropy_at_298_K_J_per_mol_K": 551, "strongest_harmonic_infrared_bands_[cm⁻¹,km/mol]": [[552, 247], [1157, 1058], [1177, 188], [3032, 213], [3130, 142]], "atoms_Å": "Ta 0.000 0.000 0.000; O 0.687 0.874 -1.319; C 1.773 -2.502 -1.901; C 0.368 -2.765 -1.412; O -0.034 -1.836 -0.435; H 2.486 -2.573 -1.078; H 1.846 -1.505 -2.339; H 2.053 -3.235 -2.660; H 0.295 -3.762 -0.966; H -0.340 -2.727 -2.247; C -2.115 2.918 -0.355; C -2.717 1.556 -0.102; O -1.753 0.621 0.318; H -1.665 3.315 0.557; H -1.343 2.860 -1.125; H -2.885 3.616 -0.689; H -3.202 1.178 -1.009; H -3.482 1.611 0.678; C 3.426 0.543 1.039; C 2.267 0.899 1.942; O 1.071 0.281 1.529; H 3.595 -0.536 1.039; H 3.226 0.866 0.015; H 4.339 1.032 1.384; H 2.465 0.577 2.969; H 2.118 1.983 1.960"}}, {"species": "TaO(OEt)2", "name": "diethoxooxotantalum", "formula": "C4H10O3Ta", "spin": "doublet", "⟨S²⟩_in_ωB97M-V": 0.753, "starts_relaxed": {"by the learned potential": 32, "by DFT, until clearly higher": 3}, "in_PBE0-D3(BJ)": {"bonds_to_the_centre": [{"ligand": "O", "count": 1, "distances_Å": {"Ta–O": 1.721}, "bond_order": 1.92, "relaxed_force_constant_N_per_m": 827, "ligand's_intrinsic_charge_e": -0.68}, {"ligand": "OEt", "count": 2, "distances_Å": {"Ta–O": 1.882}, "bond_order": 0.99, "relaxed_force_constant_N_per_m": 414, "ligand's_intrinsic_charge_e": -0.34}], "angles_degrees": {"O–Ta–O": [116, 124]}, "centre's_charge_e": {"intrinsic": 1.36, "Bader": 2.27}, "centre's_intrinsic_spin_population": 1.06, "dipole_moment_D": 2.51, "highest_filled_level_eV": -5.78, "orbital_gap_eV": 3.68, "zero_point_energy_kJ_per_mol": 375.8, "entropy_at_298_K_J_per_mol_K": 462, "strongest_harmonic_infrared_bands_[cm⁻¹,km/mol]": [[938, 84], [991, 136], [1168, 800], [3037, 122], [3132, 94]], "atoms_Å": "Ta 0.000 0.000 0.000; O 1.458 -0.822 0.400; C 1.603 2.447 2.166; C 0.165 2.643 1.749; O -0.263 1.668 0.830; H 1.894 3.214 2.886; H 1.744 1.468 2.627; H 2.270 2.513 1.305; H 0.028 3.622 1.280; H -0.499 2.603 2.618; C -0.822 -3.401 -0.999; C -1.904 -2.349 -0.964; O -1.399 -1.072 -0.660; H -0.310 -3.465 -0.037; H -0.078 -3.167 -1.762; H -1.254 -4.378 -1.227; H -2.663 -2.599 -0.217; H -2.411 -2.281 -1.932"}}, {"species": "OEt", "name": "ethoxyl radical", "formula": "C2H5O", "smiles": "CC[O]", "spin": "doublet", "⟨S²⟩_in_ωB97M-V": 0.754}], "run_times": ["search over shapes, conformers and spins, with the learned potential OrbMol-v2, 3 runs (8 to 26 atoms): 22 to 257 s each on 4 vCPUs (AMD EPYC).", "PBE0-D3(BJ) relaxations and vibrations, in the DFT code (26 atoms): 632 s on 16 vCPUs (AMD EPYC).", "single points in four functionals, with PBE0's charges and bond orders, in the DFT code (26 atoms): 170 s on 16 vCPUs (AMD EPYC).", "PBE0-D3(BJ) relaxations and vibrations, in the DFT code (18 atoms): 1,180 s on 8 vCPUs (AMD EPYC).", "single points in four functionals, with PBE0's charges and bond orders, in the DFT code (18 atoms): 297 s on 8 vCPUs (AMD EPYC).", "PBE0-D3(BJ) relaxations and vibrations, in the DFT code (8 atoms): 45 s on 4 vCPUs (AMD EPYC).", "single points in four functionals, with PBE0's charges and bond orders, in the DFT code (8 atoms): 31 s on 4 vCPUs (AMD EPYC).", "PBE0 single points without and with spin–orbit coupling, in the DFT code, 2 runs (18 to 26 atoms): 32 to 108 s each on 8 vCPUs (AMD EPYC).", "CCSD(T) in a triple-zeta basis, and MP2 in a quadruple-zeta one, in the DFT code, 2 runs (18 to 26 atoms): 51 to 59 s each on one H200.", "PBE0 single points without and with spin–orbit coupling, in the DFT code (8 atoms): 19 s on 4 vCPUs (AMD EPYC).", "CCSD(T) in a triple-zeta basis, and MP2 in a quadruple-zeta one, in the DFT code (8 atoms): 27 s on 8 vCPUs (AMD EPYC).", "PBE0-D3(BJ) single points of the two unrelaxed fragments, in the DFT code (18 atoms): 30 s on 8 vCPUs (AMD EPYC)."]}